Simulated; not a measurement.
{"formula": "Ba2Pt3ZnSn4", "space_group": "P-4m2", "property": "relaxed structure and formation energy", "method": {"name": "r²SCAN", "program": "our DFT code", "known_error": "On alloys and other crystals with few anions or none in our tests, it missed measured formation enthalpies by 0.05 eV per atom and volumes by 1.5% on average. Its competing phases and elements may have used any of our builds. Put on one zero, their energies agreed within 0.13 meV per atom in nine of ten, but about one magnetic run in fifty ended in another state."}, "notes": ["A learned potential took the relaxation's first steps, and DFT finished it. No distortion of lower symmetry was looked for, except any that an order of spins or orbitals brings, so the crystal may be unstable against one.", "The values with spin–orbit coupling rest on a further run, with no atom moved. All the others leave it out. In our tests on six compounds, our DFT code and VASP differed by 0.01 eV per atom on average in the coupling's effect on the formation energy.", "The hull is built from a list of measured and predicted phases of these elements, in the same method. Most of those were relaxed by a learned potential and then loosely by DFT, which in a few left the potential's cell as it was.", "In our tests the cohesive energies of 22 transition metals missed by 0.4 eV per atom on average, and a compound carries its elements' errors in proportion.", "The states at the Fermi level are averaged over about 0.1 eV.", "A label such as Pt1 counts that element's sites, in the structure's order.", "The formation energy is relative to bcc Ba, fcc Pt, hcp Zn and grey Sn.", "Our list of phases has no other structure of this formula, so none was compared.", "r²SCAN puts grey tin, the reference for Sn, about 0.1 eV per atom too far below white tin, the metal (against the real difference in Mehl et al., arXiv:2010.07168). So a metal's formation energy can be about 0.1 eV too high for each Sn atom, as our fit to measured intermetallics also finds, with a wide scatter. That changes its energy above the hull only where elemental Sn is a competing phase."], "structure": {"cell": {"a": 4.747, "c": 10.837}, "sites": [["Ba", "2g", 0, 0.5, 0.2451], ["Pt", "1a", 0, 0, 0], ["Pt", "2g", 0, 0.5, 0.6217], ["Zn", "1b", 0.5, 0.5, 0], ["Sn", "1c", 0.5, 0.5, 0.5], ["Sn", "1d", 0, 0, 0.5], ["Sn", "2g", 0, 0.5, 0.872]], "relaxed_in": "r²SCAN", "before_relaxation": {"source": "a calculated one from the Alexandria database", "space_group": "P-4m2", "cell": {"a": 4.789, "c": 10.911}, "sites": [["Ba", "2g", 0, 0.5, 0.2447], ["Pt", "1a", 0, 0, 0], ["Pt", "2g", 0, 0.5, 0.6224], ["Zn", "1b", 0.5, 0.5, 0], ["Sn", "1c", 0.5, 0.5, 0.5], ["Sn", "1d", 0, 0, 0.5], ["Sn", "2g", 0, 0.5, 0.8716]]}}, "values": {"formation_energy_eV_per_atom": -0.77, "energy_above_hull_meV_per_atom": 16, "cohesive_energy_eV_per_atom": 4.33, "band_gap_eV": 0.0, "states_at_fermi_level_per_eV_per_atom": 0.45, "unenhanced_sommerfeld_coefficient_mJ_per_K2_per_mol_of_atoms": 1.05, "density_g_per_cm3": 9.52, "volume_Å3_per_atom": 24.42, "magnetic_order": "none", "formation_energy_with_spin_orbit_eV_per_atom": -0.749, "band_gap_with_spin_orbit_eV": 0.0, "states_at_fermi_level_with_spin_orbit_per_eV_per_atom": 0.45, "dimensions_of_bonding": 3, "is_polar": false, "nearest_neighbours_Å": {"Pt–Sn": 2.71, "Zn–Sn": 2.75, "Ba–Pt": 3.56}, "neighbours": {"Ba": "6 Pt (2 at 3.56 and 4 at 3.65 Å), 2 Zn at 3.56 Å and 8 Sn (4 at 3.59 and 4 at 3.64 Å) [1 more Sn at 4.04 Å]", "Pt1": "4 Sn at 2.75 Å, 4 Zn at 3.36 Å and 4 Ba at 3.56 Å", "Pt2": "5 Sn (1 at 2.71 and 4 at 2.72 Å) and 4 Ba at 3.65 Å", "Zn": "4 Sn at 2.75 Å, 4 Pt at 3.36 Å and 4 Ba at 3.56 Å", "Sn1 and Sn2": "4 Pt at 2.72 Å, 4 Sn at 3.36 Å and 4 Ba at 3.64 Å", "Sn3": "3 Pt (1 at 2.71 and 2 at 2.75 Å), 2 Zn at 2.75 Å and 4 Ba at 3.59 Å [1 more Ba at 4.04 Å]"}, "lowest_mixture_of_other_formulas": [{"formula": "BaPt2Sn2", "space_group": "P2_1/m", "share_of_atoms": 0.5, "formation_energy_eV_per_atom": -0.869, "structure_is_from": "OQMD"}, {"formula": "BaPtZnSn2", "space_group": "P4/nmm", "share_of_atoms": 0.5, "formation_energy_eV_per_atom": -0.702, "structure_is_by_analogy": true}], "energy_above_that_mixture_meV_per_atom": 16}, "notes_on_the_results": {"notes": ["No lower state came from starting with parallel or opposed spins."]}, "run_times": {"relaxation_and_ground_state": ["The learned potential PET-MAD, first guess at the structure, which DFT may not use (10 atoms): 14 s on 4 vCPUs (AMD EPYC).", "Our DFT code, r²SCAN single point, 10 runs: from 14 s (10 atoms, 128 k-points, light settings) to 41 s (20 atoms, 64 k-points, spin-polarised, light settings) on 4 vCPUs (AMD EPYC), summing to 4.0 min.", "Our DFT code, r²SCAN single point (20 atoms, 64 k-points, spin-polarised, light settings): 19 s on 16 vCPUs (AMD EPYC).", "Our DFT code, r²SCAN relaxation (10 atoms, 192 k-points, 4 steps): 13 s on 16 vCPUs (AMD EPYC).", "Our DFT code, r²SCAN single point with band energies (10 atoms, 196 k-points, bands at 93 k-points): 12 s on 16 vCPUs (AMD EPYC).", "Our DFT code, r²SCAN single point with density of states (10 atoms, 72 k-points, 576-point k-mesh for the density of states): 30 s on 4 vCPUs (AMD EPYC).", "Our DFT code, r²SCAN+SOC single point with density of states (10 atoms, 72 k-points, 576-point k-mesh for the density of states): 27 s on 16 vCPUs (AMD EPYC).", "Together these used 38 vCPU-minutes."]}}